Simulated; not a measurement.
{"formula": "SrCaZn2As3", "space_group": "C2/m", "property": "electric field gradients and quadrupole couplings", "method": {"name": "r²SCAN", "program": "dft", "known_error": "In our tests on 74 crystals, 83 quadrupole couplings of various elements lay typically 10% from the measured ones, and within 25% four times in five, though small ones can be far off."}, "notes": ["The gradients are for atoms at rest. Vzz is the tensor's principal value of largest size. A coupling is the size of eQVzz/h, for the isotope's tabulated quadrupole moment Q (Stone, IAEA, INDC(NDS)-0833, 2021). A site's number counts its element's sites in the structure's order."], "caution": "Some of these results are doubtful; see the notes after them.", "values": {"sites": {"Sr": {"Vzz_1e21_V_per_m2": 1.29, "asymmetry": 0.9, "isotope": "87Sr", "quadrupole_coupling_size_MHz": 9.53, "highest_NQR_line_MHz": 1.48}, "Ca": {"Vzz_1e21_V_per_m2": 0.56, "asymmetry": 0.41, "isotope": "43Ca", "quadrupole_coupling_size_MHz": 0.553, "highest_NQR_line_MHz": 0.116}, "Zn1": {"Vzz_1e21_V_per_m2": 3.7, "asymmetry": 0.37, "isotope": "67Zn", "quadrupole_coupling_size_MHz": 10.9, "highest_NQR_line_MHz": 3.19}, "Zn2": {"Vzz_1e21_V_per_m2": 1.54, "asymmetry": 0.58, "isotope": "67Zn", "quadrupole_coupling_size_MHz": 4.54, "highest_NQR_line_MHz": 1.29}, "As1": {"Vzz_1e21_V_per_m2": -3.0, "asymmetry": 0.38, "Vzz_axis": "towards a neighbouring Zn", "isotope": "75As", "quadrupole_coupling_size_MHz": 22.6, "highest_NQR_line_MHz": 11.6}, "As2": {"Vzz_1e21_V_per_m2": -6.36, "asymmetry": 0.72, "Vzz_axis": "at 63° to its shortest bond (to Zn)", "isotope": "75As", "quadrupole_coupling_size_MHz": 47.8, "highest_NQR_line_MHz": 25.9}, "As3": {"Vzz_1e21_V_per_m2": 30.0, "asymmetry": 0.51, "Vzz_axis": "towards a neighbouring As", "isotope": "75As", "quadrupole_coupling_size_MHz": 226, "highest_NQR_line_MHz": 118}}}, "structure": {"cell": {"a": 15.886, "b": 4.252, "c": 11.813, "beta": 126.95}, "sites": [["Sr", "4i", 0.1065, 0, 0.449], ["Ca", "4i", 0.2332, 0, 0.8364], ["Zn", "4i", 0.0883, 0, 0.1475], ["Zn", "4i", 0.4571, 0, 0.1833], ["As", "4i", 0.1177, 0, 0.9623], ["As", "4i", 0.3488, 0, 0.7087], ["As", "4i", 0.4206, 0, 0.3712]], "relaxed_in": "r²SCAN", "starting_structure": "a calculated one, made by putting other elements into a structure from the Materials Project or the Crystallography Open Database and relaxing it with the learned potential PET-OMat"}, "ground_state": {"method": "r²SCAN", "program": "dft", "energy_above_hull_meV_per_atom": 3, "magnetic_order": "none"}, "notes_on_the_results": {"notes": ["By Löwdin's projections, As1's p orbital along the axis of Vzz holds 1.54 electrons, and the two across it 1.49 each on average; As2's p orbital along the axis of Vzz holds 1.51 electrons, and the two across it 1.45 each on average; As3's p orbital along the axis of Vzz holds 0.99 electrons, and the two across it 1.47 each on average. These counts move charge from anions to cations, so they compare only between sites with like neighbours, and to about 0.03 electron. In our tests such counts followed large changes of a gradient, but not always those of about 10%.", "Where the asymmetry is near 1, Vzz's sign and axis say little.", "The remaining notes are on the crystal's structure and ground state.", "At its size, the gap in r²SCAN is typically 20 to 40% too narrow, by our tests, and can be under half the real one."]}, "run_times": {"this_property": ["r²SCAN single point with electric field gradients (14 atoms, 135 k-points): 9 s on 16 vCPUs (AMD EPYC).", "r²SCAN single point (14 atoms, 135 k-points): 13 s on 16 vCPUs (AMD EPYC).", "Together these used 5.9 vCPU-minutes."]}}